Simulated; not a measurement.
{"formula": "GaAl7N8", "space_group": "Cm", "property": "a dopant's or impurity's charge states, levels and formation energy", "of": {"defect": "interstitial Ni"}, "series": ["Guests between the atoms in GaAl7N8 (Cm)", "Ni between the atoms in different crystals"], "results": {"r²SCAN": {"method": {"name": "r²SCAN supercell at one k-point, searched from several starting structures in PBEsol, corrected for its size, and set against HSE06's band edges, with the energies of the states that are stable or nearly so from a larger supercell of 128 atoms", "program": "VASP 6.6.1 for the supercells and the alignment of the band edges, and our DFT code for the host's permittivities, gap in HSE06 and competing phases, with our own scripts for the search, the relaxations and the size correction", "known_error": "As it's run here, against 10 measured levels of interstitials (all in Si or Ge), this method was 0.08 eV off on average, or 7% of the gap (18% at worst), where guessing mid-gap is 27% off. Any that it didn't find in the gap (2) count as at its edge. That passed our mark. The tests of the method as it's run here weren't blind: the calculation, and our rules for which values count, were refined after results on those cases had been seen, though nothing was fitted to them. Formation energies were checked only for 8 interstitial 3d metals in Si, and were 0.43 eV (16%) from measured ones on average, and mostly too low.", "formation_energies": "They are VASP's, all raised by 0.01 eV, which is our DFT code's difference from it on single points at a charge of 0, each with its own elements. That is because VASP's PAW files here are lighter."}, "values": {"host_band_gap_in_HSE06_eV": 5.23, "stable_charges": [2, 1, 0, -1, -2], "transition_levels": [{"charges": "+2/+1", "above_valence_band_eV": 1.86, "below_conduction_band_eV": 3.37}, {"charges": "+1/0", "above_valence_band_eV": 2.56, "below_conduction_band_eV": 2.67}, {"charges": "0/-1", "above_valence_band_eV": 5.07, "below_conduction_band_eV": 0.16}, {"charges": "-1/-2", "above_valence_band_eV": 5.11, "below_conduction_band_eV": 0.12}], "formation_energy_with_fermi_level_at_valence_band_top_eV": {"+4": 2.09, "+3": 1.57, "+2": 1.36, "+1": 3.22, "0": 5.78, "-1": 10.85, "-2": 15.96, "-3": 22.01}, "formation_energy_with_fermi_level_in_mid_gap_eV": 5.78, "growth_for_these_energies": {"favours_the_defect": "most", "chemical_potentials_from_elements_at_0_K_eV": {"Ni": -0.66}, "in_equilibrium_with": ["N₂ gas at 1000 K and 1 bar", "solid Ni₂Ga₃ from the Materials Project", "solid GaN from the Materials Project"]}, "unpaired_electrons": {"+2": 2, "+1": 1, "0": 0, "-1": 1, "-2": 0}, "capture_of_a_carrier": {"charge_before": 1, "captures": "electron", "zero_phonon_line_eV": 2.67, "relaxation_energy_eV": 0.78, "mean_phonon_energy_meV": 72, "huang_rhys_factor": 10.8, "classical_barrier_to_nonradiative_capture_eV": 1.14, "emission_peak_if_radiative_eV": 1.89, "emission_width_at_300_K_eV": 0.59}}, "bader_charges": {"method": "Bader's partition of r²SCAN's density in our DFT code, on VASP's structures and spins, in units of e. They are usually much smaller than formal charges.", "by_the_cell's_charge": {"+2": {"guest": 0.74, "nearest_neighbours": [{"element": "Al", "count": 3, "mean_charge": 2.5, "in_the_perfect_crystal": 2.5}, {"element": "N", "count": 6, "mean_charge": -2.26, "in_the_perfect_crystal": -2.39}]}, "+1": {"guest": 0.24, "nearest_neighbours": [{"element": "Ga", "count": 1, "mean_charge": 1.56, "in_the_perfect_crystal": 1.65}, {"element": "Al", "count": 2, "mean_charge": 2.49, "in_the_perfect_crystal": 2.5}, {"element": "N", "count": 3, "mean_charge": -2.21, "in_the_perfect_crystal": -2.36}]}, "0": {"guest": -0.19, "nearest_neighbours": [{"element": "Ga", "count": 1, "mean_charge": 1.43, "in_the_perfect_crystal": 1.65}, {"element": "Al", "count": 2, "mean_charge": 2.49, "in_the_perfect_crystal": 2.5}, {"element": "N", "count": 3, "mean_charge": -2.25, "in_the_perfect_crystal": -2.36}]}, "−1": {"guest": -0.14, "nearest_neighbours": [{"element": "Ga", "count": 1, "mean_charge": 0.8, "in_the_perfect_crystal": 1.65}, {"element": "N", "count": 2, "mean_charge": -2.21, "in_the_perfect_crystal": -2.29}]}, "−2": {"guest": -0.19, "nearest_neighbours": [{"element": "Ga", "count": 1, "mean_charge": 0.21, "in_the_perfect_crystal": 1.65}, {"element": "N", "count": 2, "mean_charge": -2.23, "in_the_perfect_crystal": -2.29}]}}}, "second_code": {"method": "Our DFT code repeated the stable states in r²SCAN as single points on VASP's structures and spins, with its own PAW files and its own energies of the elements. It then searched each for a lower electronic state, with the spin free and the atoms held. The structures, the band edges, any change in a larger supercell and any hydrogen-like estimate are taken from the first calculation, so those aren't checked.", "levels_above_valence_band": {"(+2/+1)": {"VASP_eV": 1.86, "dft_eV": 1.91, "difference_as_percent_of_the_gap": 0.9}, "(+1/0)": {"VASP_eV": 2.56, "dft_eV": 2.6, "difference_as_percent_of_the_gap": 0.7}, "(0/−1)": {"VASP_eV": 5.07, "dft_eV": 5.07, "difference_as_percent_of_the_gap": -0.1}, "(−1/−2)": {"VASP_eV": 5.11, "dft_eV": 5.11, "difference_as_percent_of_the_gap": 0.0}}, "formation_energy_from_the_elements_in_mid_gap": {"VASP_eV": 5.11, "dft_eV": 5.12, "difference_as_percent": 0.3}, "search_by_charge": {"+2": "It found no state more than 0.05 eV lower.", "+1": "It found no state more than 0.05 eV lower.", "0": "It found no state more than 0.05 eV lower.", "−1": "It found no state more than 0.05 eV lower.", "−2": "It found no state more than 0.05 eV lower."}}, "g0w0": {"method": "Our DFT code ran G₀W₀ from r²SCAN, without spin–orbit coupling, on the host's own cell, with a k-mesh of 3×3×3, and on the defect's closed shells, with the supercell's 64 sites and one k-point. A closed shell's quasiparticle gives the level with the atoms held, and our own code corrects that for the cell's size, taking its charge as a point. VASP's energy of the relaxation that follows is added where an electron leaves, and subtracted where one arrives. A level that takes several electrons at once is the mean of its steps. These levels weren't converged in the cell's size or checked against measurements, and a d or f level can depend strongly on the functional from which G₀W₀ starts.", "host's_gap_eV": 5.96, "levels": {"(+1/0)": {"r²SCAN's_level_as_percent_of_HSE06's_gap": 49, "G₀W₀'s_level_above_its_valence_band_eV": 2.97, "as_percent_of_its_gap": 50, "steps": [{"from_charge": 0, "to_charge": 1, "G₀W₀'s_level_with_the_atoms_held_eV": 2.17, "r²SCAN's_relaxation_energy_eV": 0.77, "change_in_a_larger_supercell_eV": 0.03}]}, "(0/−1)": {"r²SCAN's_level_as_percent_of_HSE06's_gap": 97, "G₀W₀'s_level_above_its_valence_band_eV": 5.49, "as_percent_of_its_gap": 92, "steps": [{"from_charge": 0, "to_charge": -1, "G₀W₀'s_level_with_the_atoms_held_eV": 6.71, "r²SCAN's_relaxation_energy_eV": 1.26, "change_in_a_larger_supercell_eV": 0.03}]}, "(−1/−2)": {"r²SCAN's_level_as_percent_of_HSE06's_gap": 98, "G₀W₀'s_level_above_its_valence_band_eV": 5.42, "as_percent_of_its_gap": 91, "steps": [{"from_charge": -2, "to_charge": -1, "G₀W₀'s_level_with_the_atoms_held_eV": 4.41, "r²SCAN's_relaxation_energy_eV": 0.97, "change_in_a_larger_supercell_eV": 0.04}]}}}}, "HSE06": {"method": {"name": "HSE06 supercell at one k-point, with the atoms relaxed from where r²SCAN left them after a search in PBEsol, and also from where the other hybrid did, and corrected for its size, with r²SCAN's changes of energy in a larger supercell of 128 atoms", "program": "Our DFT code, after the semilocal runs in VASP 6.6.1, with our own scripts for the search, the relaxations and the size correction", "known_error": "As it's run here, against 9 measured levels of interstitials (all in Si or Ge), this method was 0.13 eV off on average, or 12% of the gap (28% at worst), where guessing mid-gap is 26% off. Any that it didn't find in the gap (2) count as at its edge. That missed our pass mark, since it lacked over a fifth of the levels. It gave no value for 1 more. The tests of the method as it's run here weren't blind: the calculation, and our rules for which values count, were refined after results on those cases had been seen, though nothing was fitted to them."}, "values": {"host_band_gap_eV": 5.23, "stable_charges": [2, 1, 0, -2], "further_charges_may_be_stable": true, "transition_levels": [{"charges": "+2/+1", "above_valence_band_eV": 1.82, "below_conduction_band_eV": 3.41}, {"charges": "+1/0", "above_valence_band_eV": 2.89, "below_conduction_band_eV": 2.34}, {"charges": "0/-2", "above_valence_band_eV": 5.06, "below_conduction_band_eV": 0.17}], "capture_of_a_carrier": {"charge_before": 0, "captures": "hole", "zero_phonon_line_eV": 2.89, "relaxation_energy_eV": 0.89, "mean_phonon_energy_meV": 69, "huang_rhys_factor": 13.0, "classical_barrier_to_nonradiative_capture_eV": 1.13, "emission_peak_if_radiative_eV": 2.0, "emission_width_at_300_K_eV": 0.62}}}, "DD-RSH-CAM": {"method": {"name": "DD-RSH-CAM supercell at one k-point, with the atoms relaxed from where r²SCAN left them after a search in PBEsol, and also from where the other hybrid did, and corrected for its size, with r²SCAN's changes of energy in a larger supercell of 128 atoms", "program": "Our DFT code, after the semilocal runs in VASP 6.6.1, with our own scripts for the search, the relaxations and the size correction", "known_error": "As it's run here, against 9 measured levels of interstitials (all in Si or Ge), this method was 0.23 eV off on average, or 20% of the gap (54% at worst), and mostly too high, where guessing mid-gap is 26% off. Any that it didn't find in the gap (2) count as at its edge. That missed our pass mark, since it lacked over a fifth of the levels. It gave no value for 1 more. The tests of the method as it's run here weren't blind: the calculation, and our rules for which values count, were refined after results on those cases had been seen, though nothing was fitted to them."}, "values": {"host_band_gap_eV": 5.99, "stable_charges": [2, 1, 0, -1, -2], "transition_levels": [{"charges": "+2/+1", "above_valence_band_eV": 3.16, "below_conduction_band_eV": 2.82}, {"charges": "+1/0", "above_valence_band_eV": 4.81, "below_conduction_band_eV": 1.18}, {"charges": "0/-1", "above_valence_band_eV": 5.62, "below_conduction_band_eV": 0.36}, {"charges": "-1/-2", "above_valence_band_eV": 5.69, "below_conduction_band_eV": 0.3}], "capture_of_a_carrier": {"charge_before": 1, "captures": "hole", "zero_phonon_line_eV": 3.16, "relaxation_energy_eV": 1.18, "mean_phonon_energy_meV": null, "huang_rhys_factor": null, "classical_barrier_to_nonradiative_capture_eV": null, "emission_peak_if_radiative_eV": 1.98, "emission_width_at_300_K_eV": 0.73}}}}, "agreement": "The functionals r²SCAN, HSE06 and DD-RSH-CAM agree that this defect can turn positive (a donor level) or negative (an acceptor level), but not on its charges: in r²SCAN and DD-RSH-CAM it is stable at a charge of +2, +1, 0, −1 and −2; in HSE06 at +2, +1, 0 and −2. A level counts here however deep it is, and needn't dope the crystal. Further charges may be stable in HSE06. Of the levels that can be compared, (+1/0) differs most: r²SCAN, HSE06 and DD-RSH-CAM put it 49%, 55% and 80% of the way up their gaps, and differ by 31% of the gap. These results aren't independent: the hybrids start from r²SCAN's structures and spins, or from each other's, and try no other charge, and r²SCAN takes HSE06's band edges.", "formation_energy_from_the_elements_in_mid_gap": {"about": "The guest comes from its element at 0 K, and any atom that it replaces returns to its own, so no compound limits their chemical potentials. The Fermi level is in the middle of HSE06's gap, and each method has its own lowest charge there. The elements have r²SCAN's structures and magnetic orders in each method, but for weak moments and moves worth under 0.05 eV, and any change that r²SCAN found in a larger supercell is added in each. Unless it's noted otherwise, the r²SCAN and rev-vdW-DF2 values are VASP's, shifted by our DFT code's difference from it on single points in r²SCAN. The HSE06 value comes from the same code and supercells as its levels, with no dispersion forces. The rev-vdW-DF2 value comes from single points in VASP on r²SCAN's structures and spins, at each charge within 0.5 eV of the lowest in r²SCAN. HSE06's and rev-vdW-DF2's formation energies haven't been checked against measurements. The charge in mid-gap is 0 in r²SCAN, +1 in HSE06, 0 in rev-vdW-DF2. HSE06's value rests on elemental Ni, and a hybrid is poorly suited to a magnetic metal.", "r²SCAN": {"program": "VASP, shifted towards our DFT code", "charge": 0, "energy_eV": 5.12}, "HSE06": {"program": "our DFT code", "charge": 1, "energy_eV": 4.47, "by_charge_with_fermi_level_at_valence_band_top_eV": {"+2": 0.03, "+1": 1.85, "0": 4.75, "−2": 14.88}}, "rev-vdW-DF2": {"program": "VASP, shifted towards our DFT code", "charge": 0, "energy_eV": 4.89}, "agreement": {"on_the_sign": "they agree", "spread_eV": 0.65, "spread_as_percent_of_the_mean_size": 13}}, "explaining_quantities": {"about": "These are for the first supercell, and the charges that came out stable, except those whose energy is only an estimate. Each functional relaxes from the last one's structure, and stops once it's predicted to gain under 8 meV more (16 in r²SCAN, after its first step), so distances may be a few hundredths of an Å off its own minimum, or still the last one's. One k-point can split bonds that should be equal, by as much as 6% for a soft centre in a narrow gap, and so a splitting of that size doesn't show a real distortion. A guest's move off its site may be false too. Orbitals are Kohn–Sham ones at the supercell's one k-point, which misses the band edges, and count from that functional's own valence-band top with no correction for the cell's charge, so they aren't transition levels. The nearest atoms needn't all be bonded.", "host_band_edges_on_r²SCAN's_structure_with_the_mean_potentials_aligned": {"r²SCAN": {"valence_band_top_eV": 0.0, "conduction_band_bottom_eV": 4.48}, "HSE06": {"valence_band_top_eV": -0.63, "conduction_band_bottom_eV": 4.59}}, "host_static_permittivity_in_r²SCAN_principal_values": [8.0, 8.0, 9.3], "r²SCAN": {"moments_and_shares": "within VASP's atomic spheres", "by_charge": {"+2": {"no_atom_moved_in_this_functional": true, "nearest_atoms_Å": {"N": [2.05, 2.05, 2.06, 2.22, 2.22, 2.22], "Al": [2.22, 2.22, 2.22, 2.53, 2.53, 2.55]}, "largest_move_of_a_host_atom_Å": 0.25, "the_cell's_moment_μB": 2, "moment_on_the_guest_μB": 1.36, "highest_filled_orbital": {"eV": -0.1, "percent_on_the_guest": 32}, "lowest_empty_orbital": {"eV": 2.12, "percent_on_the_guest": 76}}, "+1": {"nearest_atoms_Å": {"N": [1.9, 1.93, 1.98], "Ga": [2.22], "Al": [2.28, 2.31, 2.37]}, "largest_move_of_a_host_atom_Å": 0.21, "the_cell's_moment_μB": 1, "moment_on_the_guest_μB": 0.77, "highest_filled_orbital": {"eV": 1.17, "percent_on_the_guest": 74}, "lowest_empty_orbital": {"eV": 2.24, "percent_on_the_guest": 78}}, "0": {"nearest_atoms_Å": {"N": [1.9, 1.9, 2.09], "Ga": [2.08], "Al": [2.23, 2.23]}, "largest_move_of_a_host_atom_Å": 0.26, "the_cell's_moment_μB": 0, "highest_filled_orbital": {"eV": 1.98, "percent_on_the_guest": 74}, "lowest_empty_orbital": {"eV": 5.22, "percent_on_the_guest": 15}}, "-1": {"nearest_atoms_Å": {"N": [1.85, 1.88, 2.31], "Ga": [2.11], "Al": [2.3]}, "largest_move_of_a_host_atom_Å": 0.67, "the_cell's_moment_μB": 1, "moment_on_the_guest_μB": 0.0, "highest_filled_orbital": {"eV": 3.29, "percent_on_the_guest": 6}, "lowest_empty_orbital": {"eV": 4.66, "percent_on_the_guest": 7}}, "-2": {"nearest_atoms_Å": {"N": [1.85, 1.9], "Ga": [2.15], "Al": [2.33]}, "largest_move_of_a_host_atom_Å": 0.8, "the_cell's_moment_μB": 0, "highest_filled_orbital": {"eV": 3.2, "percent_on_the_guest": 10}, "lowest_empty_orbital": {"eV": 5.11, "percent_on_the_guest": 32}}}}, "HSE06": {"moments_and_shares": "Hirshfeld's and Voronoi's, in our DFT code", "by_charge": {"+2": {"nearest_atoms_Å": {"N": [2.05, 2.05, 2.05, 2.21, 2.21, 2.21], "Al": [2.22, 2.22, 2.23, 2.55, 2.55]}, "largest_move_of_a_host_atom_Å": 0.26, "the_cell's_moment_μB": 2, "moment_on_the_guest_μB": 1.48, "highest_filled_orbital": {"eV": -0.23, "percent_on_the_guest": 4}, "lowest_empty_orbital": {"eV": 3.78, "percent_on_the_guest": 69}}, "+1": {"nearest_atoms_Å": {"N": [1.95, 1.95, 2.0], "Ga": [2.26], "Al": [2.32, 2.33, 2.33, 2.35, 2.37]}, "largest_move_of_a_host_atom_Å": 0.16, "the_cell's_moment_μB": 1, "moment_on_the_guest_μB": 0.84, "highest_filled_orbital": {"eV": 0.86, "percent_on_the_guest": 55}, "lowest_empty_orbital": {"eV": 4.45, "percent_on_the_guest": 69}}, "0": {"nearest_atoms_Å": {"N": [1.89, 1.89, 2.08], "Ga": [2.08], "Al": [2.24, 2.24]}, "largest_move_of_a_host_atom_Å": 0.26, "the_cell's_moment_μB": 0, "highest_filled_orbital": {"eV": 1.81, "percent_on_the_guest": 57}, "lowest_empty_orbital": {"eV": 6.07, "percent_on_the_guest": 5}}, "-2": {"nearest_atoms_Å": {"N": [1.84, 1.89], "Ga": [2.14], "Al": [2.34]}, "largest_move_of_a_host_atom_Å": 0.79, "the_cell's_moment_μB": 0, "highest_filled_orbital": {"eV": 3.47, "percent_on_the_guest": 5}, "lowest_empty_orbital": {"eV": 5.92, "percent_on_the_guest": 20}}}}, "DD-RSH-CAM": {"moments_and_shares": "Hirshfeld's and Voronoi's, in our DFT code", "by_charge": {"+2": {"nearest_atoms_Å": {"N": [2.05, 2.06, 2.06, 2.21, 2.21, 2.21], "Al": [2.23, 2.23, 2.23, 2.56, 2.56]}, "largest_move_of_a_host_atom_Å": 0.26, "the_cell's_moment_μB": 2, "moment_on_the_guest_μB": 1.69, "highest_filled_orbital": {"eV": -0.28, "percent_on_the_guest": 0}, "lowest_empty_orbital": {"eV": 6.73, "percent_on_the_guest": 22}}, "+1": {"nearest_atoms_Å": {"N": [2.02, 2.03, 2.04, 2.36, 2.45], "Al": [2.25, 2.25, 2.28, 2.42, 2.43], "Ga": [2.36]}, "largest_move_of_a_host_atom_Å": 0.18, "the_cell's_moment_μB": 1, "moment_on_the_guest_μB": 0.93, "highest_filled_orbital": {"eV": 0.78, "percent_on_the_guest": 50}, "lowest_empty_orbital": {"eV": 6.84, "percent_on_the_guest": 2}}, "0": {"nearest_atoms_Å": {"N": [1.89, 1.89, 2.1], "Ga": [2.06], "Al": [2.24, 2.24]}, "largest_move_of_a_host_atom_Å": 0.24, "the_cell's_moment_μB": 0, "highest_filled_orbital": {"eV": 1.79, "percent_on_the_guest": 54}, "lowest_empty_orbital": {"eV": 6.96, "percent_on_the_guest": 2}}, "-1": {"nearest_atoms_Å": {"N": [1.84, 1.88], "Ga": [2.1], "Al": [2.32]}, "largest_move_of_a_host_atom_Å": 0.68, "the_cell's_moment_μB": 1, "moment_on_the_guest_μB": -0.31, "highest_filled_orbital": {"eV": 3.8, "percent_on_the_guest": 4}, "lowest_empty_orbital": {"eV": 6.5, "percent_on_the_guest": 3}}, "-2": {"nearest_atoms_Å": {"N": [1.83, 1.88], "Ga": [2.12], "Al": [2.35]}, "largest_move_of_a_host_atom_Å": 0.79, "the_cell's_moment_μB": 0, "highest_filled_orbital": {"eV": 3.74, "percent_on_the_guest": 6}, "lowest_empty_orbital": {"eV": 6.95, "percent_on_the_guest": 19}}}}}, "structure": {"host": {"relaxed_in": "r²SCAN", "relaxed_by": "our DFT code", "cell": {"a": 10.019, "b": 6.231, "c": 7.364, "beta": 132.87}, "sites": [["Ga", "2a", 0, 0, 0], ["Al", "2a", 0.0854, 0, 0.6667], ["Al", "2a", 0.5012, 0, 0.0005], ["Al", "2a", 0.5827, 0, 0.666], ["Al", "4b", 0.2511, 0.2502, 0.5008], ["Al", "4b", 0.3348, 0.2494, 0.1681], ["N", "2a", 0.3109, 0, 0.0007], ["N", "2a", 0.3929, 0, 0.6667], ["N", "2a", 0.8052, 0, 1], ["N", "2a", 0.8928, 0, 0.6602], ["N", "4b", 0.0613, 0.2506, 0.5008], ["N", "4b", 0.1471, 0.2548, 0.1709]], "starting_structure": "an ordered model of a disordered alloy, made by putting other elements into a structure from the Materials Project or the Crystallography Open Database and relaxing it with the learned potential PET-OMat"}, "defect_in_r²SCAN": {"supercell_vectors_Å": [[-5.009, -6.231, -5.396], [5.009, -6.231, 5.396], [-5.01, -6.231, 5.398]], "the_16_nearest_atoms_from_the_guest_by_charge_Å": {"+2": [["N", -1.03, 0.0, -1.77], ["N", -1.03, -1.53, 0.9], ["N", -1.03, 1.54, 0.9], ["Al", 0.96, -1.73, 1.01], ["Al", 0.96, 1.73, 1.01], ["N", 1.41, 0.0, 1.71], ["N", 1.41, -1.49, -0.85], ["N", 1.41, 1.49, -0.85], ["Al", 0.98, 0.0, -2.0], ["Al", -1.72, 1.61, -0.92], ["Al", -1.72, -1.61, -0.92], ["Al", -1.74, 0.0, 1.87], ["Ga", 0.81, 0.0, 3.6], ["Ga", 0.83, 3.12, -1.8], ["Ga", 0.83, -3.12, -1.8], ["N", -1.11, -3.12, -1.8]], "+1": [["N", -0.45, 0.15, 1.84], ["N", -0.44, -1.52, -1.1], ["N", -0.5, 1.63, -0.99], ["Ga", -1.23, -1.62, 0.89], ["Al", -1.17, 1.74, 0.89], ["Al", -1.17, 0.07, -2.0], ["Al", 1.52, 0.1, 1.82], ["Al", 1.52, -1.52, -1.04], ["Al", 1.48, 1.66, -1.01], ["N", 2.01, -1.47, 0.82], ["N", 1.99, 1.65, 0.83], ["N", 2.05, 0.08, -1.91], ["N", -3.03, 1.64, 0.83], ["N", -3.11, -1.49, 0.82], ["N", -3.02, 0.07, -1.89], ["N", -0.47, -3.1, 1.76]], "0": [["N", -0.24, -1.42, -1.23], ["N", -0.26, 0.34, 1.85], ["Ga", -1.02, -1.57, 0.91], ["N", -0.3, 1.79, -1.04], ["Al", -0.94, 1.84, 0.85], ["Al", -0.95, 0.19, -2.01], ["Al", 1.66, 0.19, 1.73], ["Al", 1.67, -1.39, -1.03], ["Al", 1.63, 1.73, -1.01], ["N", 2.25, -1.39, 0.81], ["N", 2.19, 1.76, 0.8], ["N", 2.26, 0.19, -1.93], ["N", -2.91, -1.41, 0.82], ["N", -2.82, 0.18, -1.92], ["N", -2.82, 1.75, 0.81], ["N", -0.27, -3.04, 1.76]], "-1": [["N", -0.09, -1.17, -1.43], ["N", -0.03, 0.73, 1.73], ["Ga", -1.06, -1.31, 1.26], ["Al", -0.83, 0.41, -2.11], ["N", -0.19, 1.99, -1.16], ["Al", -0.82, 2.06, 0.69], ["Al", 1.78, -1.17, -1.16], ["Al", 1.81, 0.43, 1.59], ["N", 2.37, -1.18, 0.68], ["Al", 1.72, 1.93, -1.12], ["N", 2.32, 1.98, 0.66], ["N", 2.36, 0.41, -2.05], ["N", -2.93, -1.21, 0.68], ["N", -0.12, -2.93, 1.66], ["N", -2.71, 1.96, 0.68], ["N", -2.71, 0.4, -2.05]], "-2": [["N", -0.11, -1.83, -0.27], ["N", 0.11, 1.9, -0.02], ["Ga", -1.12, 0.48, -1.77], ["Al", -0.78, 1.57, 1.54], ["Al", -0.78, -1.66, 1.46], ["N", -0.17, -0.07, 2.4], ["Al", 1.76, -1.62, -0.38], ["Al", 1.86, 1.51, -0.33], ["N", 2.42, -0.07, -1.31], ["Al", 1.73, -0.07, 2.31], ["N", 2.44, 1.48, 1.49], ["N", 2.38, -1.63, 1.44], ["Al", -0.79, 2.9, -1.32], ["N", -2.99, -0.14, -1.36], ["N", -0.07, -0.14, -3.34], ["N", -2.67, 1.5, 1.42]]}}}, "notes": {"on all the methods": ["Charges from +4 to −4 were calculated, in a supercell of 64 atoms whose images lie 9.6 Å apart. There, at one mean-value k-point, away from Γ, VASP relaxed 202 defect structures with PBEsol, and then, with r²SCAN, the best at each charge that the defect held. A relaxation stops, often at its first step in the second functional, once it is predicted to gain under 4 meV more in the first or 8 meV in the second (16 after its first step), and that gain is counted. One that runs out of steps may have up to 50 meV left. The size correction (after Kumagai and Oba) uses a static permittivity of 8.0 to 9.3 by axis. Of the structures in PBEsol, 72 began from random places, at charges of +3, +2, +1, 0, −1 and −2. Where PBEsol left other forms near the best there, the lowest few were relaxed in r²SCAN too. Last, 13 in PBEsol began from the best structure of a nearby charge. That stage found no clearly lower state that is counted. Since the first supercell's size can decide between close structures, one more of them, at a charge of −2, was relaxed in r²SCAN in a larger one too. So was one that came of relaxing a winner's structure at a nearby charge in the first supercell, at a charge of −3. For the charge −2 such a structure lies 0.22 eV (4% of HSE06's gap) below the earlier choice there, and 0.07 eV below it in the first supercell. It takes that one's place in both cells. A structure that was replaced didn't go on to the hybrids, in which it could be the lower.", "Only its likeliest places and some random ones were calculated, so a lower one may have been missed.", "A guest that takes a host atom's site, and leaves that atom between the others, can count as this defect too, but the search often misses such forms. The values aren't compared with those of the two as separate defects, which may cost less.", "Only the nearest neighbours are listed, so longer bonds may be left out.", "Every value leaves out spin–orbit coupling, which in r²SCAN hardly changes the host's gap.", "The host was relaxed with its symmetry kept. On a coarser k-mesh that both codes took, VASP's gap with the supercell's PAW files differs from our DFT code's in HSE06 by −0.008 eV (−0.2%), and in DD-RSH-CAM by −0.045 eV (−0.7%). The conduction-band bottom is set by our DFT code's gap, so depths below it from VASP's cells would change by as much against VASP's own.", "DD-RSH-CAM's share of exact exchange comes from the electronic permittivity in r²SCAN, and wasn't made self-consistent. Fitted to the screening in the random-phase approximation on r²SCAN's bands, its inverse range is 1.44 Å⁻¹.", "The search can still miss a lower structure. In 91 settled defects of a random sample, twelve further random starting structures at each charge that they held lowered the least energy at some Fermi level by over 0.1 eV in 11, in r²SCAN's first supercell. The median of those falls was 0.4 eV (17% of the gap), and the largest 1.9 eV. Counting unstable charges too, 27 of 424 states fell by over 0.1 eV. This record's values include no such further random structures.", "To scale any error here, 0.1 eV is 1.9% of this crystal's gap in HSE06. The tests and other runs of ours that the methods' notes cite mostly used earlier builds of the programs."], "on r²SCAN": ["Aligned by the mean electrostatic potential, HSE06's valence-band top lies 0.63 eV below r²SCAN's, and its conduction-band bottom 0.11 eV above r²SCAN's, whose gap is 4.48 eV with the supercell's settings. Unless it is said below, a deep level stays put while those edges move, so its depth changes by that edge's shift.", "With r²SCAN, VASP also relaxed the states that are stable or nearly so in a larger supercell, of 128 atoms whose images lie 11.8 Å apart, and corrected them likewise. That changed their energies by +0.01 eV at +3, +0.01 eV at +2, −0.02 eV at +1, +0.01 eV at 0, +0.04 eV at −1 and +0.08 eV at −2. The results include those changes, while the structures and the relaxation that follows a capture are the first cell's. Any other charge takes the change of the nearest one that was repeated, or of that one's earlier structure where the larger cell chose another. Counting from the valence-band top, and with the structures that the larger cell chose, the first cell alone gave (+2/+1) at 1.88 eV; (+1/0) at 2.54 eV; (0/−1) at 5.04 eV; (−1/−2) at 5.07 eV.", "At a charge of +2, with two unpaired electrons and 72% of the atoms' spin on one Ni, it has 6 N at 2.05 to 2.22 Å and 3 Al at 2.22 Å. At a charge of +1, with one unpaired electron and 81% of the atoms' spin on one Ni, it has 3 N at 1.90 to 1.98 Å, 1 Ga at 2.22 Å and 2 Al at 2.28 to 2.31 Å. At a charge of 0, it has 3 N at 1.90 to 2.09 Å, 1 Ga at 2.08 Å and 2 Al at 2.23 Å. At a charge of −1, with one unpaired electron and 41% of the atoms' spin on one Ga, it has 2 N at 1.85 to 1.88 Å and 1 Ga at 2.11 Å. At a charge of −2, it has 2 N at 1.85 to 1.90 Å and 1 Ga at 2.15 Å, and one Ga atom has moved 0.8 Å away from it.", "At a charge of +4 it or the atoms near it can rearrange, but the best such structure that was found misses being stable by 0.72 eV where it comes nearest: it has 6 N at 1.98 to 2.13 Å and 3 Al at 2.22 Å.", "These energies put the crystal 2 meV per atom above its competing phases of other formulas, which is within the functional's error, so it is taken as level with them, which narrows the chemical potentials' range or fixes them. From its element at 0 K, whatever else that would form, it costs 0.66 eV less.", "At a charge of +1 the defect can capture an electron from the conduction-band bottom, which frees 2.67 eV. The atoms then move, by 2.1 amu^½ Å in mass-weighted distance, and give 0.78 eV to phonons, so the emission peaks at 1.89 eV. Of that relaxation, 0.25 eV is the correction for the cell's size, mostly for the ions' polarisation beyond it. The motion and its forces are only those within the cell. By the forces that set off that motion, the phonons' mean energy is 72 meV, and so the Huang–Rhys factor is 11. That makes the band 0.56 eV wide at half its height in the cold, and 0.59 eV at 300 K. The two states' parabolas cross 1.1 eV up, which is the classical barrier to capture without light. Any error in HSE06's gap passes into these energies. Stiff modes rule the phonons' mean energy, so the Huang–Rhys factor is a lower bound. This isn't the light of a transition within Ni's own d or f shells, which wasn't calculated. In our tests of an earlier version of this method in GaN, emission peaks were 0.15 to 0.9 eV too low, or 4 to 26% of its gap.", "Where Ni has a partly filled d or f shell, its levels are less sure, since r²SCAN misplaces such a shell. That near the conduction-band bottom, and at so high a charge, (−1/−2) may not lie in the gap at all, given the error of the correction for the cell's size.", "With the Fermi level at the valence-band top, the formation energy is 28.12 eV at a charge of −4. By these runs that charge is never stable, and in a larger cell the defect may not keep it.", "N₂ is taken as no richer than at 1000 K and 1 bar, and all else is at 0 K.", "The size correction reaches 4.5 eV in the first supercell, so the energy at a charge of +4 and +3 is less sure. The charge −1 is stable by only 0.02 eV, which is within this method's error, so it may not be stable at all. HSE06 often makes so wide a gap too narrow, by a few tenths of an eV or, in the widest, by over 2 eV, so levels may lie further from one edge or both than is given, and one just inside the true gap may be missed. The edges' error also passes into the formation energies of charged states, and of those with a shallow or localised carrier.", "The chemical potentials rest on energies at 0 K in r²SCAN, by our DFT code, of the elements, the host and any competing phases, each relaxed within its symmetry and searched for lower magnetic states in small cells. Those phases were picked from lists of known and predicted crystals by earlier calculations and learned potentials' estimates, so one may have been missed. Unmeasured cells that seem to be only the host with a little of the guest weren't counted."], "on HSE06": ["Our DFT code then relaxed the perfect cell and ten of the defect's structures in HSE06, on the same lattice. The perfect cell's atoms moved by up to 0.01 Å, which gained 0.01 eV, and the defect's structures were given the same moves beforehand. The valence-band top and the gap of 5.23 eV are HSE06's by our DFT code for the crystal's own cell, whose atoms were relaxed likewise, but on a k-mesh and with its symmetry kept. That hardly changed the gap.", "At each structure's end our DFT code searched for a lower electronic state, with the net spin free. The atoms were held in that search, so it can miss a state that is lower only once they have moved. For the states that count it found none more than 0.03 eV lower.", "At a charge of +1 the defect was also relaxed from the structure and spin that it has in DD-RSH-CAM, which gave no clearly lower state that it holds tightly.", "With r²SCAN, VASP also relaxed the states that are stable or nearly so in a larger supercell, of 128 atoms whose images lie 11.8 Å apart, and corrected them likewise. That changed their energies by +0.01 eV at +3, +0.01 eV at +2, −0.02 eV at +1, +0.01 eV at 0, +0.04 eV at −1 and +0.08 eV at −2. HSE06 wasn't run in that cell, and its energies at those charges are given the same changes. Any other charge takes the change of the nearest one that was repeated, or of that one's earlier structure where the larger cell chose another.", "As the Fermi level rises through the gap, the defect's charge goes from +2 to +1, then 0, then −2. (+2/+1) lies 1.82 eV above the valence-band top and 3.41 eV below the conduction-band bottom. (+1/0) lies 2.89 eV above the valence-band top and 2.34 eV below the conduction-band bottom. (0/−2) lies 5.06 eV above the valence-band top and 0.17 eV below the conduction-band bottom. It takes more than one electron at once, but there the charge −1 lies 0.05 eV higher, so near that a negative U isn't shown.", "Counting from the valence-band top, the study from r²SCAN's energies, in the same gap, has (+2/+1) at 1.86 eV; (+1/0) at 2.56 eV; (0/−1) at 5.07 eV; (−1/−2) at 5.11 eV.", "At a charge of +2, with two unpaired electrons and 74% of the atoms' spin on one Ni, it has 6 N at 2.05 to 2.21 Å and 3 Al at 2.23 Å. At a charge of +1, with one unpaired electron and 84% of the atoms' spin on one Ni, it has 3 N at 1.95 to 2.00 Å, 1 Ga at 2.26 Å and 5 Al at 2.32 to 2.37 Å. At a charge of 0, it has 3 N at 1.89 to 2.08 Å, 1 Ga at 2.08 Å and 2 Al at 2.24 Å. At a charge of −2, it has 2 N at 1.84 to 1.89 Å and 1 Ga at 2.14 Å, and one Ga atom has moved 0.8 Å away from it.", "The defect's own relaxation in HSE06 gained 0.06 eV at +4, 0.03 eV at +3, 0.01 eV at +2, 0.06 eV at +1, 0.01 eV at 0, 0.01 eV at −1, 0.02 eV at −2, 0.02 eV at −3 and 0.03 eV at −4.", "At a charge of 0 the defect can capture a hole from the valence-band top, which frees 2.89 eV. The atoms then move, by 3.0 amu^½ Å in mass-weighted distance, and give 0.89 eV to phonons, so the emission peaks at 2.00 eV. Of that relaxation, 0.24 eV is the correction for the cell's size, mostly for the ions' polarisation beyond it. The motion and its forces are only those within the cell. By the forces that set off that motion, the phonons' mean energy is 69 meV, and so the Huang–Rhys factor is 13. That makes the band 0.58 eV wide at half its height in the cold, and 0.62 eV at 300 K. The two states' parabolas cross 1.1 eV up, which is the classical barrier to capture without light. Any error in HSE06's gap passes into these energies. Stiff modes rule the phonons' mean energy, so the Huang–Rhys factor is a lower bound. This isn't the light of a transition within Ni's own d or f shells, which wasn't calculated. This hybrid's light, as it's calculated here, wasn't checked against measurement.", "Where Ni has a partly filled d or f shell, its levels are less sure, since its starting structures and spins come from semilocal functionals, and a hybrid too can misplace such a shell. That near the conduction-band bottom, and at so high a charge, (0/−2) may not lie in the gap at all, given the error of the correction for the cell's size.", "HSE06 often makes so wide a gap too narrow, by a few tenths of an eV or, in the widest, by over 2 eV, so levels may lie further from one edge or both than is given, and one just inside the true gap may be missed."], "on DD-RSH-CAM": ["Our DFT code then relaxed the perfect cell and eleven of the defect's structures in DD-RSH-CAM, on the same lattice. The perfect cell's atoms moved by up to 0.01 Å, which gained 0.00 eV, and the defect's structures were given the same moves beforehand. The valence-band top and the gap of 5.99 eV are DD-RSH-CAM's by our DFT code for the crystal's own cell, whose atoms were relaxed likewise, but on a k-mesh and with its symmetry kept. That hardly changed the gap. DD-RSH-CAM's share of exact exchange falls from 100% at short range to 23% at long range, which is the inverse of the crystal's electronic permittivity, and is half way between at 0.3 Å.", "At each structure's end our DFT code searched for a lower electronic state, with the net spin free. The atoms were held in that search, so it can miss a state that is lower only once they have moved. At a charge of +4 the state that counts is that search's, with opposed moments and no net spin, and lies 0.92 eV below the state with no net spin from which the search began, which is part of its gain on relaxing. At a charge of −4 the state that counts is that search's, with opposed moments and no net spin, and lies 0.05 eV below the state with no net spin from which the search began, which is part of its gain on relaxing.", "At a charge of +1 the defect was also relaxed from the structure and spin that it has in HSE06, which gave no clearly lower state that it holds tightly.", "With r²SCAN, VASP also relaxed the states that are stable or nearly so in a larger supercell, of 128 atoms whose images lie 11.8 Å apart, and corrected them likewise. That changed their energies by +0.01 eV at +3, +0.01 eV at +2, −0.02 eV at +1, +0.01 eV at 0, +0.04 eV at −1 and +0.08 eV at −2. DD-RSH-CAM wasn't run in that cell, and its energies at those charges are given the same changes. Any other charge takes the change of the nearest one that was repeated, or of that one's earlier structure where the larger cell chose another.", "As the Fermi level rises through the gap, the defect's charge goes from +2 to +1, then 0, then −1, then −2. (+2/+1) lies 3.16 eV above the valence-band top and 2.82 eV below the conduction-band bottom. (+1/0) lies 4.81 eV above the valence-band top and 1.18 eV below the conduction-band bottom. (0/−1) lies 5.62 eV above the valence-band top and 0.36 eV below the conduction-band bottom. (−1/−2) lies 5.69 eV above the valence-band top and 0.30 eV below the conduction-band bottom.", "Counting from the valence-band top, the study from r²SCAN's energies, in HSE06's gap of 5.2 eV, has (+2/+1) at 1.86 eV; (+1/0) at 2.56 eV; (0/−1) at 5.07 eV; (−1/−2) at 5.11 eV. That puts (+2/+1) 3.37 eV, (+1/0) 2.67 eV, (0/−1) 0.16 eV and (−1/−2) 0.12 eV below HSE06's conduction-band bottom.", "At a charge of +2, with two unpaired electrons and 84% of the atoms' spin on one Ni, it has 6 N at 2.05 to 2.21 Å and 3 Al at 2.23 Å. At a charge of +1, with one unpaired electron and 91% of the atoms' spin on one Ni, it has 5 N at 2.02 to 2.45 Å, 5 Al at 2.25 to 2.43 Å and 1 Ga at 2.36 Å. At a charge of 0, it has 3 N at 1.89 to 2.10 Å, 1 Ga at 2.06 Å and 2 Al at 2.24 Å. At a charge of −1, with one unpaired electron and 44% of the atoms' spin on one Ga and one Ni, it has 2 N at 1.84 to 1.88 Å and 1 Ga at 2.10 Å. At a charge of −2, it has 2 N at 1.83 to 1.88 Å and 1 Ga at 2.12 Å, and one Ga atom has moved 0.8 Å away from it.", "The defect's own relaxation in DD-RSH-CAM gained 1.05 eV at +4, 0.21 eV at +3, 0.03 eV at +2, 0.19 eV at +1, 0.02 eV at 0, 0.05 eV at −1, 0.07 eV at −2, 0.05 eV at −3 and 0.10 eV at −4.", "At a charge of +1 the defect can capture a hole from the valence-band top, which frees 3.16 eV. The atoms then rearrange, by 29.1 amu^½ Å in mass-weighted distance, and give 1.18 eV to phonons, so the emission peaks at 1.98 eV. Of that relaxation, 0.27 eV is the correction for the cell's size, mostly for the ions' polarisation beyond it. The motion and its forces are only those within the cell. An atom moves by 1.5 Å or more, even to the nearest copy of the final structure. Any error in DD-RSH-CAM's gap passes into these energies. One pair of parabolas doesn't describe so long a move, so the phonons' energy, the Huang–Rhys factor and the barrier can't be trusted. This isn't the light of a transition within Ni's own d or f shells, which wasn't calculated. This hybrid's light, as it's calculated here, wasn't checked against measurement.", "Where Ni has a partly filled d or f shell, its levels are less sure, since its starting structures and spins come from semilocal functionals, and a hybrid too can misplace such a shell.", "The charge −1 is stable by only 0.04 eV, which is within this method's error, so it may not be stable at all."]}, "run_times": ["HSE06 single point, with a search for lower states, in our DFT code, 2 runs (64 to 65 atoms): 99 to 790 s each on 8 vCPUs (AMD EPYC, Intel Xeon).", "HSE06 relaxation, with a search for lower states, in our DFT code, 11 runs (64 to 65 atoms): 53 to 1,105 s each on 8 vCPUs (AMD EPYC, Intel Xeon).", "HSE06 band edges of the host in our DFT code (16 atoms): 16 s on 16 vCPUs (AMD EPYC).", "HSE06 relaxation of the host's own cell in our DFT code (16 atoms): 155 s on 8 vCPUs (Intel Xeon).", "HSE06 band edges of the host in our DFT code (16 atoms): 84 s on 8 vCPUs (Intel Xeon).", "DD-RSH-CAM single point, with a search for lower states, in our DFT code, 2 runs (64 to 65 atoms): 124 to 305 s each on 8 vCPUs (AMD EPYC).", "DD-RSH-CAM relaxation, with a search for lower states, in our DFT code, 13 runs (64 to 65 atoms): 70 to 1,778 s each on 8 vCPUs (AMD EPYC, Intel Xeon).", "DD-RSH-CAM band edges of the host in our DFT code (16 atoms): 28 s on 16 vCPUs (AMD EPYC).", "DD-RSH-CAM relaxation of the host's own cell in our DFT code (16 atoms): 94 s on 8 vCPUs (AMD EPYC).", "DD-RSH-CAM band edges of the host in our DFT code (16 atoms): 79 s on 8 vCPUs (AMD EPYC).", "HSE06 single point of a reference in our DFT code (1 atoms): 205 s on 8 vCPUs (Intel Xeon).", "r²SCAN single point, with a search for lower states, in our DFT code, 6 runs (64 to 65 atoms): 20 to 108 s each on 8 vCPUs (AMD EPYC, Intel Xeon).", "r²SCAN single point of a reference in our DFT code (1 atoms): 12 s on 8 vCPUs (Intel Xeon).", "G₀W₀ of the host in our DFT code (16 atoms): 24 s on 16 vCPUs (AMD EPYC).", "G₀W₀ of a doped supercell in our DFT code, 2 runs (65 atoms): 52 to 79 s each on 16 vCPUs (Intel Xeon)."]}